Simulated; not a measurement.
{"material": "amorphous Al₃₇Sn₃₆Zn₂₇ oxide", "family": "amorphous oxide semiconductors", "design": {"base": "Zn", "second": "Sn", "second_percent": 36, "third": "Al", "third_percent": 37, "fourth": null, "fourth_percent": 0}, "nominal_atomic_percent": {"Al": 14.54, "O": 60.71, "Sn": 14.15, "Zn": 10.61}, "method": "One cell of this glass, which learned potentials quenched from the melt and DFT then relaxed. One cell's values scatter about the glass's. Springs kept the hot anions from pairing. So fast a quench leaves more disorder than a real glass has, and the composition may really crystallise or unmix. VASP then calculated the cells in r²SCAN+rVV10 at one k-point, without spin. A cell counts as relaxed if no force is over 0.15 eV/Å. A learned potential proposes how the ions follow a strain or a field, and directions in which it slides are pinned. That can leave one cell's modulus a fifth too high. The moduli are Voigt's averages, an upper bound. Neighbours are counted within 1.32 times the cation's usual distance to its three nearest anions, and their means are over the cations. The mean bond length averages each kind of bond's median. The formation energy is from the elements' crystals and molecules, whose runs had their own cutoff and k-meshes, with no correction. The electrons' responses are plain r²SCAN's. The spectrum is of independent electrons on a finer mesh, with the empty bands raised by HSE06's shift. Tauc's line is fitted where α is 30,000 to 200,000 per cm, and no gap is given where it ends well below the cells' lowest transitions. The index is at 633 nm, from ε∞ in a finite field, with that spectrum's dispersion.", "check_against_measurements": {"summary": "Against measurements on dense films and bulk glasses of oxides and oxynitrides, this method's mean error, and its root-mean-square error in a change, were: density 1% low and 5% (45 cases); Young's modulus 18% low and 21% (29 cases); index 1% high and 3% (34 cases); dielectric constant κ 3% low and 37% (76 cases); Tauc gap 13% low and 23% (31 cases, and 1 with no value). Over amorphous materials of all sorts, they were 1% high and 2% for 50 bond lengths, and 1% high and 13% for 53 coordination numbers. No formation energy or thermal conductivity was compared.", "properties": {"density": {"bar": "met", "least_change_taken_as_resolved": "12%"}, "Young's modulus": {"bar": "missed, with an error in a change of 21% (23% among films), against a bar of 11% and 64% for predicting no change", "least_change_taken_as_resolved": "26%"}, "refractive index": {"bar": "missed, with an error in a change of 4.1% among films, against a bar of 3.5% and 19% for predicting no change", "least_change_taken_as_resolved": "7%"}, "dielectric constant κ": {"bar": "missed, with an error in a change of 37% (45% among films), against a bar of 15% and 90% for predicting no change", "least_change_taken_as_resolved": "57%"}, "mean bond length": {"bar": "missed, with an error in a change of 2.7% among films, against a bar of 2% and 22% for predicting no change", "least_change_taken_as_resolved": "4%"}, "mean coordination number": {"bar": "missed, with an error in a change of 13% (15% among films), against a bar of 10% and 69% for predicting no change", "least_change_taken_as_resolved": "17%"}}}, "atoms_in_the_cell": {"Al": 14, "O": 59, "Sn": 14, "Zn": 10}, "density_g_per_cm3": 5.196, "youngs_modulus_gpa": 118.432, "mean_coordination": 4.947, "mean_bond_length_angstrom": 1.955, "formation_energy_ev_per_atom": -2.233, "static_dielectric_constant": 12.184, "refractive_index": 1.896, "bulk_modulus_gpa": 109.537, "shear_modulus_gpa": 44.867, "electronic_dielectric_constant": 3.478, "hse06_gap_between_levels_at_gamma_ev": 2.87, "failures": [], "structure_from_the_learned_potential": {"cubic_cell_side_angstrom": 10.519, "positions_angstrom": {"Al": [[2.273, 2.007, 3.958], [2.907, 1.028, 9.284], [0.324, 6.69, 4.454], [5.355, 4.621, 6.385], [2.822, 5.262, 4.307], [2.595, 2.614, 6.647], [0.912, 9.37, 5.958], [2.421, 2.668, 0.867], [0.373, 3.989, 2.682], [6.803, 3.089, 1.284], [0.733, 9.671, 3.085], [8.918, 9.84, 7.554], [8.713, 5.809, 2.019], [8.08, 6.602, 4.637]], "O": [[1.067, 0.59, 4.073], [9.692, 3.023, 3.593], [0.567, 5.336, 8.691], [8.716, 8.182, 8.511], [10.254, 0.065, 6.499], [5.191, 3.636, 2.003], [3.805, 3.804, 7.279], [9.452, 6.834, 3.324], [8.75, 0.506, 4.207], [3.337, 3.557, 4.168], [5.829, 6.599, 1.223], [9.288, 2.766, 9.081], [1.886, 6.464, 5.423], [8.451, 5.423, 8.777], [7.707, 0.535, 7.935], [2.663, 9.443, 6.291], [8.31, 7.125, 0.761], [5.762, 0.675, 5.077], [8.492, 1.981, 1.046], [5.979, 3.587, 5.07], [7.92, 8.975, 6.221], [1.237, 2.796, 5.462], [0.618, 8.181, 7.284], [1.521, 1.43, 10.516], [10.003, 10.274, 9.148], [3.622, 1.268, 2.817], [2.848, 9.767, 9.432], [7.68, 4.598, 0.924], [6.631, 10.023, 2.71], [2.21, 9.223, 2.285], [4.384, 1.233, 8.104], [3.74, 6.171, 3.047], [7.799, 10.017, 0.299], [4.261, 5.77, 5.552], [6.851, 6.143, 6.134], [4.962, 9.264, 0.673], [5.218, 9.303, 7.888], [6.444, 2.364, 10.171], [0.53, 7.827, 10.287], [9.554, 6.344, 5.787], [1.873, 1.712, 7.959], [7.734, 5.175, 3.543], [1.128, 5.268, 3.6], [2.541, 4.429, 0.519], [6.052, 7.258, 8.94], [9.916, 9.707, 1.889], [4.945, 8.332, 5.615], [6.939, 2.238, 2.962], [6.323, 3.907, 7.707], [3.36, 1.478, 5.491], [3.28, 7.091, 8.269], [0.554, 8.535, 4.453], [8.74, 2.869, 6.046], [1.551, 2.741, 2.413], [5.135, 4.824, 9.945], [3.29, 6.929, 0.224], [3.811, 2.173, 10.35], [10.131, 4.873, 1.382], [6.916, 7.71, 3.862]], "Sn": [[9.872, 6.637, 7.773], [9.312, 8.748, 0.041], [8.012, 1.218, 9.714], [10.14, 1.63, 5.168], [6.911, 5.916, 10.129], [5.003, 2.323, 3.824], [7.859, 3.403, 4.349], [4.342, 8.354, 9.553], [4.97, 3.051, 8.926], [8.295, 0.434, 2.259], [6.481, 7.908, 7.065], [4.249, 5.317, 1.273], [3.262, 7.464, 6.367], [4.46, 0.052, 6.445]], "Zn": [[1.916, 7.88, 1.082], [6.38, 8.349, 1.831], [1.177, 9.108, 8.898], [9.831, 4.437, 10.059], [0.306, 1.63, 9.049], [5.242, 6.881, 4.07], [7.085, 9.78, 4.61], [3.844, 10.201, 1.83], [8.203, 3.67, 7.707], [2.258, 5.74, 9.475]]}}, "structure_relaxed_by_dft": {"cubic_cell_side_angstrom": 10.514, "positions_angstrom": {"Al": [[2.276, 1.994, 3.957], [2.9, 1.028, 9.281], [0.332, 6.688, 4.445], [5.353, 4.621, 6.387], [2.823, 5.254, 4.314], [2.587, 2.628, 6.634], [0.914, 9.362, 5.961], [2.393, 2.677, 0.846], [0.376, 3.983, 2.683], [6.798, 3.09, 1.288], [0.733, 9.668, 3.087], [8.92, 9.834, 7.548], [8.713, 5.803, 2.01], [8.086, 6.605, 4.625]], "O": [[1.06, 0.593, 4.073], [9.688, 3.02, 3.59], [0.571, 5.325, 8.662], [8.693, 8.172, 8.498], [10.256, 0.064, 6.501], [5.181, 3.635, 2.002], [3.804, 3.804, 7.269], [9.46, 6.829, 3.311], [8.738, 0.514, 4.211], [3.34, 3.55, 4.185], [5.824, 6.594, 1.223], [9.282, 2.763, 9.082], [1.89, 6.463, 5.42], [8.448, 5.423, 8.781], [7.715, 0.544, 7.93], [2.662, 9.438, 6.294], [8.302, 7.121, 0.76], [5.769, 0.697, 5.096], [8.483, 1.982, 1.052], [5.984, 3.592, 5.073], [7.929, 8.978, 6.215], [1.23, 2.799, 5.452], [0.604, 8.174, 7.281], [1.501, 1.427, 10.501], [9.993, 10.253, 9.144], [3.635, 1.246, 2.852], [2.849, 9.763, 9.416], [7.674, 4.596, 0.929], [6.608, 10.038, 2.706], [2.212, 9.224, 2.286], [4.385, 1.234, 8.113], [3.738, 6.164, 3.051], [7.791, 10.011, 0.301], [4.264, 5.77, 5.552], [6.855, 6.146, 6.125], [4.971, 9.261, 0.669], [5.221, 9.301, 7.886], [6.437, 2.364, 10.17], [0.523, 7.812, 10.284], [9.554, 6.344, 5.773], [1.876, 1.728, 7.954], [7.743, 5.175, 3.538], [1.133, 5.26, 3.6], [2.524, 4.434, 0.502], [6.038, 7.242, 8.933], [9.906, 9.699, 1.897], [4.954, 8.34, 5.602], [6.933, 2.246, 2.963], [6.314, 3.915, 7.714], [3.352, 1.475, 5.5], [3.28, 7.087, 8.259], [0.559, 8.53, 4.453], [8.742, 2.879, 6.048], [1.563, 2.739, 2.412], [5.128, 4.817, 9.948], [3.288, 6.93, 0.224], [3.796, 2.174, 10.354], [10.133, 4.862, 1.377], [6.923, 7.709, 3.847]], "Sn": [[9.861, 6.627, 7.763], [9.304, 8.74, 0.042], [8.007, 1.217, 9.716], [10.131, 1.63, 5.172], [6.902, 5.907, 10.123], [5.007, 2.325, 3.831], [7.859, 3.408, 4.347], [4.342, 8.348, 9.55], [4.959, 3.051, 8.928], [8.286, 0.434, 2.264], [6.498, 7.907, 7.072], [4.237, 5.318, 1.273], [3.273, 7.465, 6.356], [4.457, 0.06, 6.45]], "Zn": [[1.904, 7.864, 1.095], [6.387, 8.344, 1.83], [1.179, 9.094, 8.897], [9.844, 4.438, 10.045], [0.296, 1.616, 9.015], [5.249, 6.872, 4.068], [7.069, 9.776, 4.609], [3.865, 10.189, 1.848], [8.192, 3.661, 7.71], [2.26, 5.74, 9.454]]}}, "run_times": ["melt and quench on the learned potential PET-MAD-S 1.6 (with VASP's single points, to correct its pressure), 6 runs (97 to 104 atoms): 2,392 to 3,412 s each on 16 vCPUs (AMD EPYC, Intel Xeon).", "r²SCAN+rVV10 relaxation in VASP, 6 runs (97 to 104 atoms): 571 to 1,361 s each on 16 vCPUs (AMD EPYC, Intel Xeon).", "r²SCAN response to a field in VASP, 4 runs (97 to 104 atoms): 1,137 to 2,482 s each on 16 vCPUs (AMD EPYC, Intel Xeon).", "r²SCAN+rVV10 force constants in VASP, 4 runs (97 to 104 atoms): 1,113 to 2,308 s each on 16 vCPUs (AMD EPYC, Intel Xeon).", "r²SCAN+rVV10 elastic constants in VASP, 6 runs (97 to 104 atoms): 1,361 to 3,163 s each on 16 vCPUs (AMD EPYC, Intel Xeon).", "HSE06 levels in VASP, 4 runs (97 to 104 atoms): 241 to 316 s each on 16 vCPUs (AMD EPYC, Intel Xeon).", "r²SCAN optical spectrum in VASP, 4 runs (97 to 104 atoms): 1,231 to 1,602 s each on 16 vCPUs (AMD EPYC, Intel Xeon)."]}